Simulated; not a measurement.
{"formula": "ZrPdCu2", "space_group": "Cmcm", "property": "relaxed structure and formation energy", "method": {"name": "r²SCAN", "program": "dft", "known_error": "On alloys and other crystals with few anions or none in our tests, it missed measured formation enthalpies by 0.05 eV per atom and volumes by 1.5% on average. Its competing phases and elements may have used any of our builds. Put on one zero, their energies agreed within 0.13 meV per atom in nine of ten, but about one magnetic run in fifty ended in another state."}, "notes": ["A learned potential took the relaxation's first steps, and DFT finished it. No distortion of lower symmetry was looked for, except any that an order of spins or orbitals brings, so the crystal may be unstable against one.", "The hull is built from a list of measured and predicted phases of these elements, in the same method. Most of those were relaxed by a learned potential and then loosely by DFT, which in a few left the potential's cell as it was.", "In our tests the cohesive energies of 22 transition metals missed by 0.4 eV per atom on average, and a compound carries its elements' errors in proportion.", "The states at the Fermi level are averaged over about 0.1 eV.", "The formation energy is relative to ω-Zr (lower in r²SCAN than its usual form), fcc Pd (ferromagnetic in r²SCAN, unlike the real metal; the moments lower that metal by about 10 meV per Pd atom) and fcc Cu.", "Our list of phases has no other structure of this formula, so none was compared."], "values": {"formation_energy_eV_per_atom": -0.371, "energy_above_hull_meV_per_atom": 55, "cohesive_energy_eV_per_atom": 4.77, "band_gap_eV": 0.0, "states_at_fermi_level_per_eV_per_atom": 0.44, "unenhanced_sommerfeld_coefficient_mJ_per_K2_per_mol_of_atoms": 1.03, "density_g_per_cm3": 9.13, "volume_Å3_per_atom": 14.76, "magnetic_order": "none", "dimensions_of_bonding": 3, "is_polar": false, "nearest_neighbours_Å": {"Cu–Cu": 2.44, "Zr–Pd": 2.66}, "neighbours": {"Zr": "5 Pd (2 at 2.66, 1 at 3.03 and 2 at 3.12 Å) and 8 Cu (4 at 2.72 and 4 at 2.79 Å)", "Pd": "5 Zr (2 at 2.66, 1 at 3.03 and 2 at 3.12 Å) and 8 Cu (4 at 2.74 and 4 at 2.76 Å)", "Cu": "3 Cu (1 at 2.44 and 2 at 2.66 Å), 4 Zr (2 at 2.72 and 2 at 2.79 Å) and 4 Pd (2 at 2.74 and 2 at 2.76 Å)"}, "lowest_mixture_of_other_formulas": [{"formula": "ZrPdCu4", "space_group": "F-43m", "share_of_atoms": 0.75, "formation_energy_eV_per_atom": -0.342, "structure_is_from": "OQMD"}, {"formula": "ZrPd", "space_group": "Cmcm", "share_of_atoms": 0.25, "formation_energy_eV_per_atom": -0.68, "structure_is_from": "the Materials Project"}], "energy_above_that_mixture_meV_per_atom": 55}, "structure": {"cell": {"a": 6.124, "b": 7.242, "c": 5.326}, "sites": [["Zr", "4c", 0, 0.2064, 0.25], ["Pd", "4c", 0, 0.7883, 0.25], ["Cu", "8e", 0.3006, 0, 0]], "relaxed_in": "r²SCAN", "before_relaxation": {"source": "a calculated one from the Alexandria database", "space_group": "Cmcm", "cell": {"a": 6.198, "b": 7.276, "c": 5.407}, "sites": [["Zr", "4c", 0, 0.2064, 0.25], ["Pd", "4c", 0, 0.7892, 0.25], ["Cu", "8e", 0.3001, 0, 0]]}}, "notes_on_the_results": {"notes": ["No lower state came from starting with parallel or opposed spins."]}, "run_times": {"relaxation_and_ground_state": ["The learned potential PET-MAD, first guess at the structure, which DFT may not use (8 atoms): 10 s on 4 vCPUs (Intel Xeon).", "r²SCAN single point, 8 runs (8 atoms): from 10 s (288 k-points, light settings) to 26 s (288 k-points, spin-polarised, light settings) on 4 vCPUs (Intel Xeon), summing to 2.3 min.", "r²SCAN single point, 4 runs (16 atoms, 144 k-points, spin-polarised, light settings): 13 to 23 s each on 16 vCPUs (Intel Xeon), summing to 66 s.", "r²SCAN relaxation, 2 runs (8 atoms): 10 s (768 k-points, 5 steps) and 14 s (320 k-points, 6 steps) on 16 vCPUs.", "r²SCAN single point with band energies (8 atoms, 392 k-points, bands at 301 k-points): 13 s on 16 vCPUs (Intel Xeon).", "Together these used 37 vCPU-minutes."]}}